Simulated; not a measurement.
{"formula": "Ti3Te4", "space_group": "C2/m", "property": "electric field gradients and quadrupole couplings", "method": {"name": "r²SCAN", "program": "dft", "known_error": "In our tests on 74 crystals, none a known magnet or with a U, 83 quadrupole couplings lay typically 10% from the measured ones, but small ones can be far off, and in four salts with nearly degenerate d orbitals Fe's Mössbauer splittings were mostly 1.6 to 3 times too large."}, "notes": ["The gradients are for atoms at rest. Vzz is the tensor's principal value of largest size. A coupling is the size of eQVzz/h, for the isotope's tabulated quadrupole moment Q (Stone, IAEA, INDC(NDS)-0833, 2021). A site's number counts its element's sites in the structure's order.", "Spin–orbit coupling is left out, which can move the gradients at and beside Te. In our tests it moved some heavy elements' by next to nothing, and Bi's in Bi₂Se₃ by over half.", "The gradients are those of the magnetic state, whose order, uneven filling of the orbitals or slight distortion can give a site a gradient or an asymmetry that the structure's symmetry forbids. Where it makes a site's atoms differ, the largest is given. An NQR line leaves out the hyperfine field of that order, which would split it.", "The remaining notes are on the crystal's structure and ground state.", "A crystal with this formula and space group has been made, but this one began from another, predicted structure, and needn't have the same arrangement of atoms.", "r²SCAN can give a metal moments that are too large, or that the real one lacks, and can choose the wrong order."], "caution": "Some of these results are doubtful; see the notes after them.", "structure": {"cell": {"a": 15.172, "b": 3.868, "c": 6.977, "beta": 119.36}, "sites": [["Ti", "2a", 0, 0, 0], ["Ti", "4i", 0.2565, 0, 0.2114], ["Te", "4i", 0.1109, 0, 0.7741], ["Te", "4i", 0.3619, 0, 0.6989]], "relaxed_in": "r²SCAN", "starting_structure": "a calculated one from the Alexandria database"}, "values": {"sites": {"Ti1": {"Vzz_1e21_V_per_m2": -2.45, "asymmetry": 0.56, "Vzz_axis": "towards a neighbouring Te", "isotope": "49Ti", "quadrupole_coupling_size_MHz": 14.6, "highest_NQR_line_MHz": 3.03}, "Ti2": {"Vzz_1e21_V_per_m2": 2.17, "asymmetry": 0.94, "Vzz_axis": "along b", "isotope": "49Ti", "quadrupole_coupling_size_MHz": 12.9, "highest_NQR_line_MHz": 2.51}, "Te1": {"Vzz_1e21_V_per_m2": 2.56, "asymmetry": 0.71}, "Te2": {"Vzz_1e21_V_per_m2": -4.53, "asymmetry": 0.67}}}, "ground_state": {"method": "r²SCAN", "program": "dft", "energy_above_hull_meV_per_atom": 0, "magnetic_order": "ferromagnetic", "kind_of_order_is_decided_in_this_method": false}, "notes_on_the_results": {"notes": ["At Te1 and Te2, a coarser mesh of k-points may change the gradient by up to a quarter, or by 0.04 × 10²¹ V/m² where it is small.", "Where the asymmetry is near 1, Vzz's sign and axis say little.", "The remaining notes are on the crystal's structure and ground state.", "The relaxed crystal is far from the starting structure.", "The search for the ground state also went on from the structure and moments of another calculation of this crystal, which had ended lower than its usual starts, and whose times aren't counted here. That calculation began from its own structure, in space group C2/m, which may have been a measured one."]}, "run_times": {"this_property": ["r²SCAN single point with electric field gradients (7 atoms, 2,304 k-points, spin-polarised): 2.8 min on 16 vCPUs (Intel Xeon).", "r²SCAN single point with electric field gradients (7 atoms, 1,080 k-points, spin-polarised): 7.6 min on 4 vCPUs (Intel Xeon).", "Together these used 75 vCPU-minutes."]}}